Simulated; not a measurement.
{"formula": "Rb2SbClF6", "space_group": "C2/m", "property": "effective masses", "method": {"name": "r²SCAN without spin–orbit coupling or phonons, as the bare bands' conductivity masses, averaged over each edge's carriers at 300 K", "program": "The DFT code and BoltzTraP2 26.3.1", "known_error": "We have no test on bands as narrow as its holes', whose masses depend strongly on the functional, and whose real carriers often hop as small polarons, while in our tests the electrons' masses of 12 semiconductors were 8% off HSE06's."}, "notes": ["A carrier's mass is the harmonic mean over directions.", "The distance to the next band is the least at one k-point, among the states within 0.1 eV of the edge.", "A density-of-states mass gives the effective density of states at 300 K, and can lie under the conductivity mass where a band isn't parabolic.", "Values are capped at 50 mₑ. A heavier mass is only rough, and the interpolation's noise can make it far too light.", "The remaining notes are on the crystal's structure and ground state.", "The gap of a halide in r²SCAN is typically 25 to 35% too narrow, by our tests."], "values": {"electron_mass_mₑ": 1.1, "electron_masses_by_direction_mₑ": {"along b": 1.0, "at 18° from a": 1.1, "at 18° from the normal to the ab plane": 1.2}, "electron_density_of_states_mass_mₑ": 1.0, "effective_density_of_conduction_states_at_300_K_per_cm3": 2.7e+19, "conduction_bottom_at": "Γ", "distance_to_the_next_conduction_band_eV": 3.19, "hole_mass_mₑ": "over 50", "hole_masses_by_direction_mₑ": {"along b": "over 50", "at 3° from c": "over 50", "at 3° from the normal to the bc plane": "over 50"}, "hole_density_of_states_mass_mₑ": 34, "effective_density_of_valence_states_at_300_K_per_cm3": 5.1e+21, "valence_top_at": "Γ", "distance_to_the_next_valence_band_eV": 0.15}, "structure": {"cell": {"a": 11.549, "b": 8.226, "c": 5.182, "beta": 112.02}, "sites": [["Rb", "4i", 0.3183, 0, 0.8538], ["Sb", "2a", 0, 0, 0], ["Cl", "2d", 0, 0.5, 0.5], ["F", "4i", 0.0928, 0, 0.3872], ["F", "8j", 0.1103, 0.1619, 0.9636]], "relaxed_in": "r²SCAN", "starting_structure": "a calculated one from the Alexandria database"}, "ground_state": {"method": "r²SCAN", "program": "dft", "energy_above_hull_meV_per_atom": 52, "magnetic_order": "none"}, "notes_on_the_results": {"notes": ["Holes, whose edge lies at Γ: 57 mₑ along b, 1100 at 3° from c and 7400 at 3° from the normal to the bc plane, with a harmonic mean of 160. Their density-of-states mass, with all bands and valleys, is 34.4 mₑ. At the edge's own wavevector, the next band lies 0.31 eV lower. Among the states within 0.1 eV of the edge, that vertical distance falls to about 0.15 eV.", "The remaining notes are on the crystal's structure and ground state.", "The crystal's relaxation began in space group P-1 with 10 atoms in the primitive cell, and ended within 0.03 Å of the higher symmetry of space group C2/m."]}, "run_times": {"this_property": ["r²SCAN single point with band energies, 5 runs (10 atoms, 45 k-points): from 6 s (bands at 122 k-points) to 13 s (bands at 320 k-points) on 16 vCPUs (Intel Xeon), summing to 47 s.", "r²SCAN single point with band energies (10 atoms, 45 k-points, bands at 1 k-point): 8 s on 4 vCPUs (Intel Xeon).", "BoltzTraP2, band interpolation and Boltzmann transport (10 atoms, 4 bands, 426 irreducible k-points): 9 s on 4 vCPUs (Intel Xeon).", "Together these used 14 vCPU-minutes."]}}